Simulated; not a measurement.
{"formula": "GeSb", "space_group": "R-3m", "property": "one free layer's structure and bands, and the energy to peel it off the crystal", "method": {"name": "r²SCAN+rVV10, with HSE06 for the gap that is marked so", "program": "dft", "known_error": "In our tests its exfoliation energies lay within the wide scatter of measurements for three crystals and 35% under the one measurement for a fourth, the gaps of 11 monolayers were on average a fifth narrower than tunnelling spectra give on a substrate (which itself narrows them), and the ionisation energies of three dichalcogenides were within 0.15 eV of the usual values on a substrate, so that with the narrow gaps their affinities came out 0.4 to 0.6 eV too large, while wide-gap BN's ionisation energy was 1.5 eV too small. Those tests were all without HSE06."}, "notes": ["The layer's other figures leave out spin–orbit coupling.", "The layer was relaxed with about 14 Å of vacuum between its images, keeping its symmetry, and wasn't tested for distortions or unstable vibrations. Its cell is converged to about 0.3% by its stress, with any steps made between relaxations in fixed cells.", "The space group and the ground state are the bulk crystal's, as are the sizes of the errors in the later notes, though their warnings about the method hold for the layer too."], "caution": "Some of these results are doubtful; see the notes after them.", "values": {"exfoliation_energy_meV_per_Å2": 19.0, "exfoliation_energy_meV_per_atom": 68, "layer_band_gap_eV": 0.79, "layer_gap_is_direct": false, "layer_least_direct_gap_eV": 1.52, "layer_valence_top_at": "Γ", "layer_conduction_bottom_at": "M", "layer_band_gap_hse06_eV": 1.1, "layer_band_gap_with_spin_orbit_eV": 0.58, "layer_ionisation_energy_eV": 5.1, "layer_electron_affinity_eV": 4.31, "layer_magnetic_order": "none", "layer_thickness_between_outermost_nuclei_Å": 4.89, "layer_strain_when_freed_percent": -0.5, "layer_spacing_in_the_crystal_Å": 8.09, "shortest_contact_between_layers_Å": 3.97}, "structure": {"free_layer": {"layer_group_in_its_standard_setting": "p-3m1", "cell": {"a": 4.062, "b": 4.062, "gamma": 120.0}, "columns": ["element", "x", "y", "height_Å"], "atoms": [["Ge", 0.0, 0.0, -1.214], ["Ge", 0.0, 0.0, 1.214], ["Sb", 0.3333, 0.6667, -2.444], ["Sb", 0.6667, 0.3333, 2.444]], "relaxed_in": "r²SCAN+rVV10"}, "bulk_crystal": {"cell": {"a": 4.081, "c": 24.27}, "sites": [["Ge", "6c", 0, 0, 0.0502], ["Sb", "6c", 0, 0, 0.2326]], "relaxed_in": "r²SCAN+rVV10", "starting_structure": "a calculated one from the Alexandria database"}}, "ground_state": {"method": "r²SCAN+rVV10", "program": "dft", "energy_above_hull_meV_per_atom": 99, "magnetic_order": "none"}, "notes_on_the_results": {"notes": ["Where the edges lie is less sure than the gap, since other valleys may come close.", "In HSE06, by the DFT code, at the same positions and without spin–orbit coupling, the layer's gap is 1.10 eV, indirect by 0.73 eV. The crystal's gap in HSE06 is zero.", "In the DFT code's r²SCAN+rVV10, the layer's gap is 0.58 eV with spin–orbit coupling and 0.79 eV without.", "The shortest contact between the crystal's layers is Sb–Sb, which may be partly a chemical bond, unlike those in the van der Waals crystals of our tests.", "The remaining notes are on the crystal's structure and ground state.", "Another structure of this formula, one built by analogy with a form of GeAs, in space group C2/m, lies 46 meV per atom below the crystal."]}, "run_times": {"this_property": ["r²SCAN+rVV10 single point, 8 runs (4 atoms): from 6 s (64 k-points, cell with vacuum) to 37 s (1,764 k-points) on 4 vCPUs (Intel Xeon), summing to 2.2 min.", "r²SCAN+rVV10 single point (4 atoms, 1,764 k-points): 27 s on 16 vCPUs (Intel Xeon).", "r²SCAN+rVV10 relaxation in a fixed cell, 3 runs (4 atoms, 196 k-points, cell with vacuum): from 10 s to 14 s (both of those: 4 steps) on 4 vCPUs (Intel Xeon), summing to 38 s.", "r²SCAN+rVV10 single point with band energies, 4 runs (4 atoms, 64 k-points, cell with vacuum): from 10 s (bands at 71 k-points) to 10 s (bands at 33 k-points) on 4 vCPUs (Intel Xeon), summing to 40 s.", "HSE06 single point with band energies, 2 runs (4 atoms): 10 s (98 k-points, bands at 3 k-points, cell with vacuum) and 17 s (196 k-points, bands at 2 k-points) on 16 vCPUs.", "r²SCAN+rVV10+SOC single point with band energies (4 atoms, 72 k-points, bands at 9 k-points, cell with vacuum): 14 s on 4 vCPUs (Intel Xeon).", "r²SCAN+rVV10+SOC single point with band energies (4 atoms, 72 k-points, with a search for the band edges over many further k-points, cell with vacuum): 6 s on 16 vCPUs (Intel Xeon).", "Together these used 31 vCPU-minutes."]}}